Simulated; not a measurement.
{"formula": "C7H6N4Zn", "space_group": "C2/c", "property": "point defect", "of": {"defect": "O on N's site", "site": ["N", "8f", 0.1538, 0.0582, 0.9901]}, "method": {"name": "r²SCAN+rVV10 supercell at one k-point, searched from several starting structures in PBEsol, corrected for its size, and set against HSE06's band edges", "program": "VASP 6.6.1, with our DFT code for the band edges and the permittivity, and pydefect 0.10.1 for the correction"}, "notes": ["Charges from +1 to −3 were calculated, in a supercell of 72 atoms whose images lie 9.5 Å apart. There, at one mean-value k-point, away from Γ, VASP relaxed 21 defect structures with PBEsol, and then, with r²SCAN+rVV10, the best at each charge that the defect held. A relaxation stops, often at its first step in the second functional, once it is predicted to gain under 4 meV more in the first or 8 meV in the second, and that gain is counted. One that runs out of steps may have up to 50 meV left. The size correction (after Kumagai and Oba) uses a static permittivity of 2.8 to 3.2 by axis. Of two sites it is on the one that is lowest at a charge of +1, by 0.07 eV in PBEsol. Its other charges were started only there, and on another site its levels may differ.", "The remaining notes are on the crystal's structure and ground state.", "The gap in r²SCAN+rVV10 is typically 20 to 30% too narrow, by our tests."], "caution": "Some of these results are doubtful; see the notes after them.", "values": {"stable_charges": null, "transition_levels": null, "formation_energy_with_fermi_level_at_valence_band_top_eV": null, "formation_energy_with_fermi_level_in_mid_gap_eV": null}, "structure": {"cell": {"a": 9.575, "b": 14.187, "c": 7.054, "beta": 118.6}, "sites": [["Zn", "4e", 0, 0.0217, 0.25], ["C", "4e", 0, 0.7179, 0.25], ["C", "8f", 0.1469, 0.3407, 0.8223], ["C", "8f", 0.2166, 0.4009, 0.9999], ["C", "8f", 0.2445, 0.3495, 0.7278], ["N", "8f", 0.1353, 0.0904, 0.1579], ["N", "8f", 0.1538, 0.0582, 0.9901], ["H", "8f", 0.0128, 0.2358, 0.8813], ["H", "8f", 0.1804, 0.4171, 0.12], ["H", "8f", 0.2337, 0.317, 0.5827]], "relaxed_in": "r²SCAN+rVV10", "starting_structure": "a measured one from the Crystallography Open Database"}, "ground_state": {"method": "r²SCAN+rVV10", "program": "our DFT code", "energy_above_hull_meV_per_atom": 208, "magnetic_order": "none"}, "notes_on_the_results": {"notes": ["The band edges are HSE06's, by our DFT code, 5.2 eV apart. Aligned by the mean electrostatic potential, HSE06's valence-band top lies 0.42 eV below r²SCAN+rVV10's, and its conduction-band bottom 0.42 eV above r²SCAN+rVV10's, whose gap is 4.35 eV with the supercell's settings. Unless it is said below, a deep level stays put while those edges move, so its depth changes by that edge's shift.", "The defect's levels aren't settled, since at a charge of −1 and −3 the whole cell rearranged. Started from the same rearrangement, the perfect supercell gains nothing that matters in PBEsol, so the rearrangement is the defect's own, and reaches too far for this cell.", "The study goes on without counting those runs of the defect, so none of the numbers below is settled. As the Fermi level rises through the gap, the defect's charge goes from +1 to 0, then −1. (+1/0) lies 1.10 eV above the valence-band top and 4.09 eV below the conduction-band bottom. (0/−1) lies 1.95 eV above the valence-band top and 3.24 eV below the conduction-band bottom. A missing state could only deepen the donor level.", "At a charge of +1, it has 1 C at 1.36 Å and 1 N at 1.40 Å, where N had 1 C at 1.34 Å and 1 N at 1.36 Å. At a charge of 0, with one unpaired electron and 72% of the atoms' spin on one C, one N and one O, it has 1 C at 1.23 Å, where N had 1 C at 1.34 Å and 1 N at 1.36 Å (of which 1 N is now 3.01 Å away), and lies 2.2 Å off the site, and one H atom has moved 1.6 Å away from the defect's site. At a charge of −1, it has 1 C at 1.27 Å, where N had 1 C at 1.34 Å and 1 N at 1.36 Å (of which 1 N is now 3.01 Å away), and lies 2.2 Å off the site, and one H atom has moved 1.6 Å away from the defect's site.", "Formation energy, not settled: 1.81 eV with the Fermi level in mid-gap (1.35 eV at the valence-band top and −0.78 eV at the conduction-band bottom), with chemical potentials, counted from the elements at 0 K, of −2.68 eV for O and −0.13 eV for N, in equilibrium with elemental C, solid C₃H₆N₆, solid Zn(NH₂)₂ from the Materials Project, solid NH₃ from the Materials Project and solid ZnO from the Materials Project. By these energies the crystal can't form from H₂ and N₂ at 1000 K and 1 bar (−0.71 eV for H and −1.03 eV for N), so, of the growths that its competing phases allow, the one that needs the least of those gases is taken, whether or not it is the best. Where the energy is below zero, the defect would form until it had moved the Fermi level. These energies put the crystal 208 meV per atom above its competing phases of other formulas, so it is taken as level with them, which narrows the chemical potentials' range or fixes them.", "At a charge of 0 the defect can capture an electron from the conduction-band bottom, which frees 3.24 eV. Its luminescence isn't settled, since its levels aren't, so these numbers are only for information. The atoms then move, by 1.9 amu^½ Å in mass-weighted distance, and give 0.42 eV to phonons, so the emission peaks at 2.82 eV. Of that relaxation, 0.13 eV is the correction for the cell's size, mostly for the ions' polarisation beyond it. The motion and its forces are only those within the cell. By the forces that set off that motion, the phonons' mean energy is 112 meV, and so the Huang–Rhys factor is 3.7. That makes the band 0.51 eV wide at half its height in the cold, and 0.52 eV at 300 K. The two states' parabolas cross 4.8 eV up, which is the classical barrier to capture without light. Any error in HSE06's gap passes into these energies.", "At a charge of −1 and −3 at least one starting structure didn't settle, or rearranged the whole cell, and is left out.", "These further numbers aren't settled. Another state at a charge of −3 isn't counted, since the whole cell rearranged. If it is counted, then by r²SCAN+rVV10's own states, at +1, 0, −1, −2 and −3, the uncounted state at a charge of −3 misses being stable by 4.41 eV. A carrier in a wide orbital is counted from its band edge there, and moves with it from r²SCAN to HSE06. The energy of so spread an electron depends on the cell. At its one k-point, the perfect crystal's lowest empty level lies 0.10 eV above the conduction-band bottom.", "At a charge of 0 and −1 it has moved so far that it is really an interstitial beside a vacancy. Only the nearest neighbours are listed, so longer bonds may be left out."], "on_the_method": {"known_error": "Twenty donors' levels were 0.15 eV from measured ones on average, but the seven deeper than 0.1 eV were 0.4 off and the worst 1.4; formation energies were 0.5 eV off for Schottky and Frenkel pairs, nearly all in halides, and a like calculation of neutral oxygen vacancies was 0.8 eV off."}}, "run_times": {"this_property": ["Our DFT code, r²SCAN single point (36 atoms, 24 k-points): 14 s on 4 vCPUs (AMD EPYC).", "Our DFT code, r²SCAN single point (36 atoms, 96 k-points): 9 s on 16 vCPUs (AMD EPYC).", "Our DFT code, r²SCAN single point with band energies, 2 runs (36 atoms, 24 k-points): 8 s (bands at 28 k-points) and 24 s (bands at 66 k-points) on 16 vCPUs.", "Our DFT code, HSE06 single point with band energies (36 atoms, 16 k-points, bands at 1 k-point): 1.8 min on 16 vCPUs (Intel Xeon).", "Our DFT code, r²SCAN single point with band energies (36 atoms, 54 k-points, bands at 4 k-points): 10 s on 16 vCPUs (Intel Xeon).", "Our DFT code, r²SCAN DFPT Γ-point phonons, permittivity and Born charges with their ground state (36 atoms, 24 k-points, further k-points of its own for the field's response): 1.8 min on 16 vCPUs (Intel Xeon).", "pydefect, finite-size charge corrections, 27 runs: 2 to 3 s each on 4 vCPUs, summing to 60 s.", "Its runs, timed or not, include those on the perfect crystal, and any on an element, but not those behind its hull of competing phases."]}}